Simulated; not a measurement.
{"formula": "Cs2AgBiBr6", "space_group": "Fm-3m", "property": "Bader charges", "method": {"name": "r²SCAN+rVV10, with Bader's analysis of the density", "program": "our DFT code", "known_error": "In our tests on over 100 crystals, our DFT code's and VASP's mean charges of an element differed by 0.01 e in the median, and by about 0.3 e at most, in perchlorates, where our DFT code's match a calculation with all the electrons."}, "notes": ["A Bader charge is not an oxidation state: in a salt it's usually smaller, and in an alloy it also counts how the atoms share the space.", "Our own script averages the atoms' charges, and gives any maximum of the density on a bond between two like atoms of a non-metal or metalloid to those atoms.", "The values leave out spin–orbit coupling.", "The remaining notes are on the crystal's structure and ground state.", "r²SCAN+rVV10 puts Cu's and Ag's filled d levels too high, so such a compound's gap is typically 1 to 2 eV too narrow, and can close.", "With spin–orbit coupling a gap in r²SCAN+rVV10 is usually too narrow, so it needn't be nearer the real one than the gap without."], "structure": {"cell": {"a": 11.236}, "sites": [["Cs", "8c", 0.25, 0.25, 0.25], ["Ag", "4a", 0, 0, 0], ["Bi", "4b", 0.5, 0.5, 0.5], ["Br", "24e", 0.2472, 0, 0]], "relaxed_in": "r²SCAN+rVV10", "starting_structure": "a calculated one from the Materials Project"}, "values": {"mean_charges_e": {"Cs": 0.88, "Ag": 0.56, "Bi": 1.48, "Br": -0.63}, "mean_basin_volumes_Å3": {"Cs": 41.1, "Ag": 18.7, "Bi": 21.5, "Br": 38.7}}, "ground_state": {"method": "r²SCAN+rVV10", "program": "our DFT code", "energy_above_hull_meV_per_atom": 0, "magnetic_order": "none"}, "run_times": {"this_property": ["Our DFT code, r²SCAN+rVV10 single point with Bader charges (10 atoms, 5×5×5 k-mesh): 15 s on 4 vCPUs (AMD EPYC)."]}}